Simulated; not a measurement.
{"property": "XPS core-level shifts at a defect", "host": "α-Al₂O₃", "formula": "Al2O3", "space_group": "R-3c", "defect": "an interstitial W", "symbol": "W_i(0)", "charge": 0, "series": ["Core-level shifts of the host's atoms around an interstitial guest in α-Al₂O₃"], "method": "Every value is calculated by DFT, and not measured, in the plane-wave PAW program VASP 6.6.1. The cell has 190 sites, on a lattice from r²SCAN in our DFT code, with one mean-value k-point, a cutoff of 410 eV and the PAW files Al_GW, O and W_sv. The start is the lowest state of this charge in an earlier search of many sites, shapes and spins, in r²SCAN and HSE06. Its relaxation is in the meta-GGA r²SCAN, as a closed shell. That state's bonds, charges and core levels are used to choose at most three atoms, within 5.5 Å of the defect. On that structure, r²SCAN, the screened hybrid HSE06 and the GGA PBEsol give each one's binding energy as the difference of two total energies (ΔSCF), without and with a whole core hole. Its electron leaves the cell, the valence electrons relax, and the atoms and the other core electrons are held. The hole has no spin, and there is no spin–orbit coupling. Such an energy holds a constant of the PAW file, so only its shift is given, from a reference in the same supercell. Our own code aligns each cell with the perfect one by its far atoms' core levels, and takes out the potential of a charged defect's images, as Kumagai and Oba's point charges (Phys. Rev. B 89, 195205) in the crystal's calculated static permittivity. Bader charges are from critic2, with the smooth valence density summed in the whole density's basins, so they can differ from all-electron ones. The warm-ups start from neutral atoms' density, which in a charged cell draws a harmless warning from VASP's mixer (BRMIX).", "definitions": "A positive shift is to a higher binding energy. It's that between two peaks of one sample, with one Fermi level, in the limit of few defects. A defect that moves the Fermi level also moves all the peaks together, which isn't counted. A charged defect's own potential is counted, with no screening by free carriers or by a nearby defect of the other sign. The initial-state part is from the Kohn–Sham core level in the ground state, and the screening part is the rest, which is negative where the electrons screen the hole better than at the reference. The final state is the one that an SCF with a closed shell reached, and there are no satellites, widths or intensities. Few atoms lie beside a dilute defect, so a shift doesn't show that its peak could be seen. A small v is a vacancy.", "lab_check": "This method missed its lab check, whose mark was a mean miss of 25%. On 36 shifts of a host's atom with one or two known bonds changed, r²SCAN's mean miss was 0.63 eV, or 56% of the measured shifts' mean size (59% in HSE06 and 52% in PBEsol). Of the 34 that were measured at 0.3 eV or more, it gave 33 the right sign and 1 almost no shift, but it gave the smaller shift of Si–H in silicon the wrong sign. All are lines of O, C, Si, Ge or As, so no metal's line was checked, and none was measured at a lone defect in a bulk crystal. They are of the same bond at a surface, at an interface or in a film, where its strain, screening and charge differ. Our shift was too large in 13 of the 14 where our defect was charged (mostly O–H), and too small in 15 of the 22 where it was neutral. On 6 shifts between two forms of a guest, mostly in heavily doped or implanted samples, r²SCAN's mean miss was 2.55 eV (89%), with every sign right. Most of that miss is from two shifts in SiO₂ between forms of opposite charge, which it made about 2.5 times too large.", "known_error": "In our tests in r²SCAN, a cell about twice as large moved 35 shifts at 16 charged defects by a mean 0.02 eV (1.5% of their mean size) and at most 0.08, and 12 shifts at 6 neutral ones by a mean 0.04 eV (6%) and at most 0.15, at a deep defect in silicon. A cutoff of 600 eV with harder PAW files for the light elements moved 20 shifts by a mean 0.01 eV (0.7%). Like atoms' core levels in the perfect cells differ by up to 0.04 eV, and mostly by under 0.01, so a shift of under 0.1 eV means little. Searching 47 defects again, with three times the random moves, found a state that was over 0.1 eV lower at 5 of their 154 stable charges (3%), all in oxides.", "notes": ["A list of an atom's neighbours stops at twelve or fourteen, and may skip mere contacts, so more atoms can lie within its range of lengths.", "W's own line isn't given, as this defect is the reference for W's other forms in this crystal.", "In our tests on a few gas molecules, the frozen core of this PAW file for Al put two Al 2p shifts a mean 0.15 eV (12%) off all-electron ΔSCF's in PySCF."], "lines": [{"line": "Al 2p", "atom": "Al9", "which": "the Al whose bonds the defect changes most, or one of several such, which is on or near a site of its own, 2.2 Å from the nearest part of the defect", "neighbours_in_r²SCAN": "6 O at 1.82 to 2.21 Å and 1 W at 2.24 Å", "Bader_charge_in_r²SCAN_e": 2.41, "against": "the line of Al in the perfect crystal", "shift_eV": {"r²SCAN": -1.17, "HSE06": -1.11, "PBEsol": -1.09}, "agreement_between_methods": "The three methods agree on the sign. They span 0.08 eV, or 7% of their mean size.", "parts_in_r²SCAN_eV": {"initial_state": -0.43, "screening": -0.74}, "alignment_and_images_included_in_r²SCAN_eV": 0.14, "reference_sites_in_r²SCAN": [{"neighbours": "6 O at 1.86 to 1.97 Å", "Bader_charge_e": 2.51}]}, {"line": "O 1s", "atom": "O7", "which": "the O whose bonds the defect changes most, or one of several such, which is on or near a site of its own, 2.2 Å from the nearest part of the defect", "neighbours_in_r²SCAN": "4 Al at 1.85 to 2.21 Å and 1 W at 2.20 Å", "Bader_charge_in_r²SCAN_e": -1.64, "against": "the line of O in the perfect crystal", "shift_eV": {"r²SCAN": -0.37, "HSE06": -0.33, "PBEsol": -0.29}, "agreement_between_methods": "The three methods agree on the sign. They span 0.08 eV, or 24% of their mean size.", "parts_in_r²SCAN_eV": {"initial_state": 0.1, "screening": -0.47}, "alignment_and_images_included_in_r²SCAN_eV": 0.14, "reference_sites_in_r²SCAN": [{"neighbours": "4 Al at 1.86 to 1.97 Å", "Bader_charge_e": -1.67}]}, {"line": "Al 2p", "atom": "Al22", "which": "of the Al at and around the defect, the one with the largest positive initial-state shift, which is on or near a site of its own, 4.7 Å from the nearest part of the defect", "neighbours_in_r²SCAN": "6 O at 1.82 to 2.04 Å", "Bader_charge_in_r²SCAN_e": 2.5, "against": "the line of Al in the perfect crystal", "shift_eV": {"r²SCAN": 0.36, "HSE06": 0.37, "PBEsol": 0.34}, "agreement_between_methods": "The three methods agree on the sign. They span 0.03 eV, or 8% of their mean size.", "parts_in_r²SCAN_eV": {"initial_state": 0.38, "screening": -0.02}, "alignment_and_images_included_in_r²SCAN_eV": 0.14, "reference_sites_in_r²SCAN": [{"neighbours": "6 O at 1.86 to 1.97 Å", "Bader_charge_e": 2.51}]}], "structure_in_r²SCAN": {"shape": "One W lies between the sites, with 6 O at 2.20 Å and 6 Al at 2.24 to 2.82 Å.", "largest_force_eV_per_Å": 0.02, "triplet_above_the_closed_shell_at_this_structure_and_k_point_eV": 2.05, "nearest_and_most_shifted_atoms": {"columns": "atom, x, y and z (Å from the defect's middle), Bader charge (e), and initial-state shift (eV; Al 2p and O 1s) from its own site in the perfect crystal, or for one of the defect's own atoms from its reference", "rows": ["W1 0.000 0.000 0.000 -0.01 –", "O2 0.850 -1.696 1.113 -1.64 +0.09", "O3 -1.042 -1.584 -1.114 -1.64 +0.09", "O4 -1.893 0.110 1.114 -1.64 +0.09", "O5 1.893 -0.111 -1.114 -1.64 +0.09", "O6 1.042 1.585 1.114 -1.64 +0.09", "O7 -0.850 1.695 -1.114 -1.64 +0.10", "Al8 0.000 0.001 -2.242 +2.41 -0.43", "Al9 0.000 0.001 2.242 +2.41 -0.43", "Al10 -2.449 1.381 -0.245 +2.51 -0.08", "Al11 2.420 1.431 -0.245 +2.51 -0.08", "Al12 2.449 -1.381 0.245 +2.51 -0.08", "Al13 -0.029 2.812 0.245 +2.51 -0.08", "Al14 -2.421 -1.431 0.245 +2.51 -0.08", "Al15 0.029 -2.812 -0.245 +2.51 -0.08", "O16 -1.672 2.651 1.110 -1.67 -0.05", "O17 0.757 -1.268 -3.301 -1.68 +0.38", "O18 -1.477 -0.022 -3.301 -1.68 +0.38", "O19 -0.758 1.269 3.301 -1.68 +0.38", "O20 0.720 1.290 -3.301 -1.68 +0.38", "Al21 0.000 0.000 -4.714 +2.50 +0.38", "Al22 0.000 0.000 4.714 +2.50 +0.38"]}, "primitive_cell_Å": ["-4.7596 0.0000 0.0000", "2.3798 -4.1219 0.0000", "-2.3798 1.3740 4.3321"], "supercell_matrix": [[-2, -3, -1], [0, 2, -1], [3, 0, -1]], "nearest_image_Å": 12.7}, "run_times": ["r²SCAN relaxation in VASP, with core levels and a triplet's single point (191 atoms): 529 s on 16 vCPUs (AMD EPYC).", "r²SCAN relaxation of the perfect cell in VASP, with core levels and Bader charges (190 atoms): 284 s on 16 vCPUs (AMD EPYC).", "r²SCAN single point in VASP, and its Bader charges in critic2, 2 runs (190 to 191 atoms): 198 to 226 s each on 16 vCPUs (AMD EPYC).", "r²SCAN single points without a core hole and with each, in VASP, from a semilocal warm-up, 3 runs (190 to 191 atoms): 305 to 526 s each on 16 vCPUs (AMD EPYC).", "HSE06 single point without a core hole, in VASP, from a semilocal warm-up, 2 runs (190 to 191 atoms): 979 to 1,497 s each on 16 vCPUs (AMD EPYC).", "HSE06 single point with a core hole, in VASP, from a semilocal warm-up, 5 runs (190 to 191 atoms): 1,030 to 1,590 s each on 16 vCPUs (AMD EPYC, Intel Xeon).", "PBEsol single points without a core hole and with each, in VASP, from a semilocal warm-up, 3 runs (190 to 191 atoms): 177 to 279 s each on 16 vCPUs (AMD EPYC).", "PBEsol single point without a core hole, in VASP, from a semilocal warm-up (190 atoms): 63 s on 16 vCPUs (Intel Xeon)."]}